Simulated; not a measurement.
{"formula": "Ti3GeC2", "space_group": "P6_3/mmc", "property": "relaxed structure and ground state", "method": {"name": "B3LYP", "program": "dft", "in_general": "The crystal is relaxed with density functional theory in a plane-wave PAW code, using B3LYP, a hybrid functional that was fitted to molecules, with a fifth of exact exchange, with spin. DFT starts from a learned potential's guess (PET-MAD or PET-OMat) where that lies near the starting structure, and from the starting structure too where the guess goes far. A few collinear magnetic orders are tried wherever a moment survives, and the relaxation keeps the starting symmetry unless such an order lowers it. All this is at 0 K, for perfectly ordered crystals, without zero-point energy, spin–orbit coupling, a Hubbard U or long-range dispersion forces. Here r²SCAN relaxes each crystal first and searches its magnetic orders. B3LYP then relaxes it again on a coarser k-mesh, and its energy is corrected to the usual mesh by the change that r²SCAN shows between the two. In HSE06, where we tested it, that leaves an error of about 2 meV per atom in an insulator, and up to 20 in a metal. Where both functionals give a crystal no moments and a gap of over 0.15 eV, and r²SCAN shows that the coarser mesh displaces its structure, that is corrected in the same way."}, "notes": ["B3LYP began from r²SCAN's result, and ran on a coarser k-mesh. Its energy is corrected to the usual mesh by the change that r²SCAN shows between the two, which in a metal leaves it uncertain by 5 to 20 meV per atom."], "values": {"volume_Å3_per_atom": 12.49, "density_g_per_cm3": 5.32, "band_gap_eV": 0.0, "magnetic_order": "none"}, "structure": {"cell": {"a": 3.108, "c": 17.916}, "sites": [["Ti", "2a", 0, 0, 0], ["Ti", "4f", "1/3", "2/3", 0.1312], ["Ge", "2b", 0, 0, 0.25], ["C", "4f", "1/3", "2/3", 0.5719]], "relaxed_in": "B3LYP", "starting_structure": "a calculated one from the Materials Project", "before_relaxation": {"space_group": "P6_3/mmc", "cell": {"a": 3.092, "c": 17.814}, "sites": [["Ti", "2a", 0, 0, 0], ["Ti", "4f", "1/3", "2/3", 0.133], ["Ge", "2b", 0, 0, 0.25], ["C", "4f", "1/3", "2/3", 0.572]]}}, "notes_on_the_results": {"notes": ["Relaxed Ti₃GeC₂: space group P6_3/mmc, 12 atoms in the primitive cell, 12.49 Å³ per atom, 5.32 g/cm³", "Neighbours: Ti1 has 6 C at 2.21 Å and 12 Ti (6 at 2.96 and 6 at 3.11 Å) [TiC₆ octahedron]. Ti2 has 3 C at 2.09 Å, 3 Ge at 2.78 Å and 9 Ti (3 at 2.96 and 6 at 3.11 Å). Ge has 6 Ti at 2.78 Å and 6 Ge at 3.11 Å [anticuboctahedron]. C has 6 Ti (3 at 2.09 and 3 at 2.21 Å) [CTi₆ octahedron, angles 87 to 96°].", "Formation energy: −0.888 eV per atom, from hcp Ti (space group P6_3/mmc), Ge (space group Fd-3m) and graphite (space group P6_3/mmc).", "Magnetism: no moments. No lower state with moments came from a search in r²SCAN, or from a start with high spins in B3LYP.", "r²SCAN had relaxed the crystal to 12.27 Å³ per atom.", "Band gap (B3LYP): none, so it is a metal."]}, "run_times": {"this_calculation": ["r²SCAN single point, 7 runs (12 atoms): from 5 s (128 k-points) to 12 s (288 k-points, spin-polarised, light settings) on 4 vCPUs (Intel Xeon), summing to 64 s.", "r²SCAN relaxation (12 atoms, 432 k-points, 6 steps): 8 s on 16 vCPUs (AMD EPYC).", "B3LYP single point, 3 runs (12 atoms, 128 k-points): from 41 s to 3.3 min (spin-polarised) on 16 vCPUs, summing to 6.5 min.", "B3LYP relaxation (12 atoms, 128 k-points, 7 steps): 5.7 min on 16 vCPUs (AMD EPYC).", "Together these used 3.3 vCPU-hours."]}}